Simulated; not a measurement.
{"formula": "Sc5HfGa3", "space_group": "P6_3/mcm", "property": "electric field gradients and quadrupole couplings", "method": {"name": "r²SCAN", "program": "dft", "known_error": "In our tests on 74 crystals, none a known magnet or with a U, 83 quadrupole couplings lay typically 10% from the measured ones, but small ones can be far off, and in four salts with nearly degenerate d orbitals Fe's Mössbauer splittings were mostly 1.6 to 3 times too large."}, "notes": ["The gradients are for atoms at rest. Vzz is the tensor's principal value of largest size. A coupling is the size of eQVzz/h, for the isotope's tabulated quadrupole moment Q (Stone, IAEA, INDC(NDS)-0833, 2021). A site's number counts its element's sites in the structure's order.", "Spin–orbit coupling is left out, which can move the gradients at and beside Hf. In our tests it moved some heavy elements' by next to nothing, and Bi's in Bi₂Se₃ by over half.", "The gradients are those of the magnetic state, whose order, uneven filling of the orbitals or slight distortion can give a site a gradient or an asymmetry that the structure's symmetry forbids. Where it makes a site's atoms differ, the largest is given. An NQR line leaves out the hyperfine field of that order, which would split it."], "caution": "Some of these results are doubtful; see the notes after them.", "values": {"sites": {"Sc1": {"Vzz_1e21_V_per_m2": -1.47, "asymmetry": 0.0, "isotope": "45Sc", "quadrupole_coupling_size_MHz": 7.81, "highest_NQR_line_MHz": 1.67}, "Sc2": {"Vzz_1e21_V_per_m2": 1.69, "asymmetry": 0.84, "isotope": "45Sc", "quadrupole_coupling_size_MHz": 9.0, "highest_NQR_line_MHz": 1.78}, "Hf": {"Vzz_1e21_V_per_m2": -12.3, "asymmetry": 0.0, "isotope": "177Hf", "quadrupole_coupling_size_MHz": 1004, "highest_NQR_line_MHz": 215}, "Ga": {"Vzz_1e21_V_per_m2": 2.38, "asymmetry": 0.23, "Vzz_axis": "along c (towards a neighbouring Sc)", "isotope": "69Ga", "quadrupole_coupling_size_MHz": 9.85, "highest_NQR_line_MHz": 4.97}}}, "structure": {"cell": {"a": 8.302, "c": 6.065}, "sites": [["Sc", "4d", "1/3", "2/3", 0], ["Sc", "6g", 0.3321, 0, 0.25], ["Hf", "2b", 0, 0, 0], ["Ga", "6g", 0.6676, 0, 0.25]], "relaxed_in": "r²SCAN", "starting_structure": "a calculated one from the Alexandria database"}, "ground_state": {"method": "r²SCAN", "program": "dft", "energy_above_hull_meV_per_atom": 37, "magnetic_order": "ferromagnetic", "kind_of_order_is_decided_in_this_method": false}, "notes_on_the_results": {"notes": ["By Löwdin's projections, Ga's p orbital along the axis of Vzz holds 0.93 electrons, and the two across it 0.99 each on average. These counts move charge from anions to cations, so they compare only between sites with like neighbours, and to about 0.03 electron. In our tests an imbalance of under 0.2 electron followed the gradient poorly.", "At Sc1, Sc2 and Hf, a coarser mesh of k-points may change the gradient by up to a quarter, or by 0.04 × 10²¹ V/m² where it is small.", "Where the asymmetry is near 1, Vzz's sign and axis say little.", "The remaining notes are on the crystal's structure and ground state.", "The magnetic order is undecided, since the lowest states are too close to rank with confidence. DFT often gives a metal weak moments that the real one lacks, so this one's may not be real."]}, "run_times": {"this_property": ["r²SCAN single point with electric field gradients, 2 runs (18 atoms, spin-polarised): 56 s (704 k-points) and 62 s (288 k-points) on 16 vCPUs (AMD EPYC).", "r²SCAN single point (18 atoms, 288 k-points, spin-polarised): 83 s on 16 vCPUs (Intel Xeon).", "Together these used 54 vCPU-minutes."]}}